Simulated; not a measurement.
{"formula": "Ti2FeCo3", "space_group": "P-3m1", "property": "Bader charges", "method": {"name": "r²SCAN, with Bader's analysis of the density", "program": "our DFT code", "known_error": "In our tests on over 100 crystals, our DFT code's and VASP's mean charges of an element differed by 0.01 e in the median, and by about 0.3 e at most, in perchlorates, where our DFT code's match a calculation with all the electrons."}, "notes": ["A Bader charge is not an oxidation state: in a salt it's usually smaller, and in an alloy it also counts how the atoms share the space.", "Our own script averages the atoms' charges, and gives any maximum of the density on a bond between two like atoms of a non-metal or metalloid to those atoms.", "Electrons between the atoms, as in an electride, count as an atom's unless the density has a maximum there.", "The remaining notes are on the crystal's structure and ground state.", "r²SCAN puts the magnetic metals Cr, Fe and Co too low in energy beside many of their compounds, so one that has been made can seem unstable, most of all where that element is among its competing phases.", "r²SCAN can give a metal moments that are too large, or that the real one lacks, and can choose the wrong order."], "structure": {"cell": {"a": 4.156, "c": 5.078}, "sites": [["Ti", "2d", "1/3", "2/3", 0.3238], ["Fe", "1a", 0, 0, 0], ["Co", "1b", 0, 0, 0.5], ["Co", "2d", "1/3", "2/3", 0.8323]], "relaxed_in": "r²SCAN", "starting_structure": "a calculated one from the Alexandria database"}, "values": {"mean_charges_e": {"Ti": 1.35, "Fe": 0.11, "Co": -0.94}, "mean_basin_volumes_Å3": {"Ti": 9.5, "Fe": 12.3, "Co": 14.9}}, "ground_state": {"method": "r²SCAN", "program": "our DFT code", "energy_above_hull_meV_per_atom": 20, "magnetic_order": "ferromagnetic"}, "run_times": {"this_property": ["Our DFT code, r²SCAN single point with Bader charges (6 atoms, 1,152 k-points, spin-polarised): 81 s on 4 vCPUs (Intel Xeon)."]}}